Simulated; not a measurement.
{"property": "binding energies and charge levels of a defect pair", "host": "zinc-blende GaAs", "formula": "GaAs", "space_group": "F-43m", "defect": "Be on a site of Ga next to Te on a site of As", "symbol": "Be_Ga–Te_As", "method": "The defects' values and the gaps are calculated by DFT, and not measured. The main ones are the hybrid HSE06's, with r²SCAN's beside them where those were obtained. The program is the DFT code, a plane-wave PAW code, at 420 eV, with one mean-value k-point in each supercell. In every functional the cell is held at r²SCAN's lattice, and the host's sites and the distances between them are r²SCAN's. At each charge r²SCAN relaxed many starts in the small cell (sites, bonds made or broken, spins and random moves), and the best of those in the main cell. HSE06 then relaxed the best few at the charges that might be stable, with further starts where a carrier might settle on one atom. In the main cell the lowest states' energies add r²SCAN's change from that k-point to a 2×2×2 mesh. Charged cells have Kumagai and Oba's correction (Phys. Rev. B 89, 195205), by our own code, with the static permittivity. Band edges are the perfect crystal's in the same functional, a hybrid's from a coarse mesh plus r²SCAN's change to a fine one, and they aren't shifted to the measured gap. As a check of the size, r²SCAN's lowest structures were relaxed again in the large cell. There is no spin–orbit coupling, dispersion term or vibrational energy. Each run's spin is collinear and fixed. Open shells with no net spin were tried only on dangling bonds in a covalent crystal, or where some moments had turned over by themselves. Holes on separate anions were mostly tried only with parallel spins, so their net spin is undecided.", "known_error": "Against 60 measured levels of pairs, most of them in Si and none a deep one in an oxide, this method's HSE06 missed by 0.09 eV on average and by at most 0.42, so close levels or spins may be in the wrong order, and 14 of the 60 came out metastable or at or beyond a band's edge. Against 18 measured binding energies HSE06 missed by 0.21 eV on average and by at most 0.74, nearly always binding too strongly. Other functionals' values weren't checked against measurements. Levels in wide-gap oxides and nitrides are probably less sure, since they move with the share of exact exchange. The large cell moved about 95% of r²SCAN's levels and bindings by 0.09 eV or less, though it tends to move a layered host's further. Searching 61 defects again, with three times the random moves, found a lower state in HSE06 for 5 of them, by 0.2 to 0.5 eV, and at 7 of 183 stable charges.", "definitions": "The two parts are nearest neighbours of their kinds of site, and an interstitial lies beside its partner or on an atom beside it. A binding energy is the separate parts' energy less the pair's, so it's positive where they attract. At a fixed charge the parts share it in the cheapest way that their counted states allow, which may leave a hole (h⁺) or an electron (e⁻) to the crystal. At a given Fermi level each has its own stable charge, and electrons come and go at that level. A neutral defect is the lowest of its neutral state and its charged ones with their carriers given to the crystal, at the band's edge or self-trapped. Each charge has the lowest sites, shape and spin that were found for it, so a level may join states on unlike sites. Levels are thermodynamic. Stable charges, structures and unlabelled values are HSE06's. A level at or just beyond an edge is of a localised state, and may lie inside the real gap, above all where HSE06's is too narrow. Another functional's values are for the same charges, from its own valence band, and may lie outside its own gap. They're left out where no such state was obtained in it, or its lowest isn't counted. A state isn't counted if a carrier has over 30% of its weight spread on the far half of the atoms, so shallow, hydrogen-like levels are missing, and such a donor or acceptor shows as charged across the gap. Nor is one in which the host breaks down at an extreme charge, by joining its anions with more holes than the parts bring or by further atoms leaving their sites, though most that have a milder charge's shape do count, as do most pairs with v_O at +2. Such states weren't searched in full. A state's energy is its cell's less the perfect cell's, with its electrons exchanged at the valence band's top and no reservoir for its atoms. Its nearest atoms are in Å from its middle. An atom's moment is the spin in its share of the cell, which can be a neighbour's dangling bond's. A small v is a vacancy.", "notes_with_values_in_HSE06_unless_they_name_another_method": [], "band_gap_eV": {"HSE06": 1.35, "r2SCAN": 0.96}, "binding_energies": {"at_fixed_charge": [{"reaction": "Be_Ga(-1) + Te_As(+1) → Be_Ga–Te_As(0)", "binding_eV": {"HSE06": 0.48, "r2SCAN": 0.47, "r2SCAN_in_the_large_cell": 0.46}}], "by_fermi_level_in_HSE06": [{"fermi_level": "the valence band's top", "reaction": "Be_Ga(-1) + Te_As(+1) → Be_Ga–Te_As(0)", "binding_eV": {"HSE06": 0.48}}, {"fermi_level": "mid-gap", "reaction": "Be_Ga(-1) + Te_As(+1) → Be_Ga–Te_As(0)", "binding_eV": {"HSE06": 0.48}}, {"fermi_level": "the conduction band's bottom", "reaction": "Be_Ga(-1) + Te_As(+1) → Be_Ga–Te_As(0)", "binding_eV": {"HSE06": 0.48}}], "between_neutral_defects_in_HSE06": {"binding_eV": {"HSE06": 1.83}, "with_their_carriers_in_the_crystal": ["Be_Ga(-1)", "Te_As(+1)"]}, "further_apart_in_r2SCAN": {"charge": 0, "about": "Some pairings beyond nearest neighbours, on the nearest pair's kinds of site, each relaxed once at its spin, with no search. A negative energy means that it's bound more strongly.", "pairings": [{"sites_apart_Å": 4.7, "energy_above_the_nearest_pair_eV": {"r2SCAN": 0.22}}]}}, "stable_charges_in_HSE06": [0], "charge_transition_levels": [], "parts_alone": {"Be_Ga": {"stable_charges_in_HSE06": [-1], "charge_transition_levels": []}, "Te_As": {"stable_charges_in_HSE06": [1], "charge_transition_levels": []}}, "states": [{"method": "HSE06, with r²SCAN's change to the finer mesh in its energy", "charge": 0, "stable_for_fermi_levels_eV": [0.0, 1.35], "net_spin_μB": 0, "structure": "One Be lies on a 4-fold site of Ga, with 3 As at 2.26 Å and 1 Te at 2.50 Å. One Te lies on a 4-fold site of As, with 1 Be at 2.50 Å and 3 Ga at 2.67 Å. Those two atoms are 2.50 Å apart.", "energy_eV": {"HSE06": 1563.768}, "of_which_Kumagai_Oba_correction_eV": 0, "nearest_atoms": ["Be 0.72 -0.72 0.72", "Te -0.72 0.72 -0.72", "As 1.96 0.71 1.96", "As -0.71 -1.96 1.96", "As 1.96 -1.96 -0.71", "Ga -2.31 2.31 0.72", "Ga -2.31 -0.72 -2.31", "Ga 0.72 2.31 -2.31"]}], "search": {"charges_tried": [-2, -1, 0, 1, 2], "r2SCAN_relaxations_in_the_small_cell": 235, "r2SCAN_relaxations_in_the_main_cell": 12, "HSE06_relaxations": 1}, "host_crystal": {"lattice": "relaxed in r²SCAN", "primitive_cell_Å": ["2.8335 -2.8335 0.0000", "-2.8335 0.0000 -2.8333", "2.8335 2.8335 0.0000"], "atoms_Å": ["Ga 0.0000 0.0000 0.0000", "As 1.4167 -1.4167 -1.4167"], "static_permittivity_in_r2SCAN_xx_yy_zz": [13.6, 13.6, 13.6], "supercells": {"small": {"atoms": 64, "nearest_image_Å": 11.3}, "main": {"atoms": 216, "nearest_image_Å": 17.0, "matrix": [[3, 6, 3], [3, 0, 3], [3, 0, -3]], "k_point": [0.23, -0.23, -0.25]}, "large": {"atoms": 440, "nearest_image_Å": 23.7}}}, "run_times": ["search of many r²SCAN relaxations, four at a time, in the small cell, 9 runs (64 atoms): 811 to 2,074 s each on 16 vCPUs (AMD EPYC).", "r²SCAN relaxation, in the main cell: 72 s on 32 vCPUs (AMD EPYC).", "r²SCAN relaxation, in the main cell, 13 runs: 7 to 17 s each on one H100.", "HSE06 band edges, in the primitive cell (2 atoms): 15 s on 32 vCPUs (AMD EPYC).", "r²SCAN band edges, in the primitive cell, 2 runs (2 atoms): 6 to 25 s each on 32 vCPUs (AMD EPYC).", "HSE06 relaxation, in the main cell, 2 runs: 16 to 20 s each on one H100.", "r²SCAN single point, in the main cell on 2×2×2 k-points: 273 s on 32 vCPUs (AMD EPYC).", "r²SCAN single point, in the main cell on 2×2×2 k-points, 5 runs: 12 s each on one H100.", "r²SCAN single point, in the main cell: 5 s on one H100.", "r²SCAN relaxation, in the large cell, 2 runs: 14 to 19 s each on one H100."]}